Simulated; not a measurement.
{"formula": "Ag3ReCl2F6", "space_group": "C2/m", "property": "a calculation that gave no result", "of": {"calculation": "magnetocrystalline anisotropy", "settings": {"functional": "r2SCAN", "self-consistent": false}}, "method": {"name": "magnetocrystalline anisotropy, for the crystal as relaxed in r²SCAN", "program": "dft"}, "notes": ["The remaining notes are on the crystal's structure and ground state.", "The magnetic orders were compared without spin–orbit coupling, which is strong on Re, and can change which is lowest.", "r²SCAN can choose the wrong magnetic order, or give one to a crystal that really has none."], "caution": "The crystal's structure or ground state is in some doubt; see the notes after the results.", "structure": {"cell": {"a": 13.47, "b": 7, "c": 4.514, "beta": 91.01}, "sites": [["Ag", "2a", 0, 0, 0], ["Ag", "4f", 0.25, 0.25, 0.5], ["Re", "2d", 0, 0.5, 0.5], ["Cl", "4i", 0.1789, 0, 0.1715], ["F", "4i", 0.3821, 0, 0.726], ["F", "8j", 0.0626, 0.3069, 0.7313]], "relaxed_in": "r²SCAN", "starting_structure": "a calculated one from the Alexandria database"}, "ground_state": {"method": "r²SCAN", "program": "dft", "energy_above_hull_meV_per_atom": 5, "magnetic_order": "antiferromagnetic"}, "notes_on_the_results": {"notes": ["The anisotropy is not settled, since second variation couldn't be solved, and self-consistent runs alone aren't made for an order of so low a symmetry. The finest k-mesh has 36 points, with a smearing of 0.05 eV.", "The remaining notes are on the crystal's structure and ground state.", "Without a U, the gap in r²SCAN of a compound with moments on an open d shell can be several times too narrow."]}, "run_times": {"this_calculation": ["r²SCAN single point with force-theorem magnetic anisotropy, stopped by an error (24 atoms, 36 k-points, spin-polarised): 60 s on 16 vCPUs (Intel Xeon).", "r²SCAN single point (24 atoms, 36 k-points, spin-polarised): 19 s on 16 vCPUs (Intel Xeon).", "pymatgen, Ewald sums of magnetic dipoles: 1 s on 4 vCPUs (AMD EPYC).", "Together these used 21 vCPU-minutes."]}}